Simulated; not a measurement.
{"formula": "Rb4V3F10", "space_group": "I4/mmm", "property": "orbital make-up of the electronic states", "method": {"name": "r²SCAN+U (U = 1 eV on V), with Löwdin's projections of the states", "program": "our DFT code", "known_error": "In our tests on eleven compounds of Cr to Ni, VASP's U, which acts on other orbitals than our DFT code's, gave the d states 1 to 9 points more of the valence edge, in one made the lowest empty state another band's, and moved the d states' centre up by up to 0.4 eV and the anion's p down by up to 0.6 in the five where those were compared, while another choice of orbitals often changes a share by 10 to 60% of itself."}, "notes": ["Our DFT code projects the states on free atoms' orbitals, made orthogonal by Löwdin's method, and our own script averages over energy, so counts and shares are approximate.", "A shell's centre is the mean energy of the middle 80% of its filled states, over all its element's atoms, and its marks are the means around their 10% and 90% points. Its count includes its share of the bonds, so a formally empty shell has one too.", "What a shell has below the lowest energy that is counted, as in the 2s bands of N, O and F, is left out, so its count can be short.", "Energies are from the valence-band top, and states are counted down to −12 eV, or −17 for Rb 4p. A shell may have gaps between its marks, so its centre is a mean and needn't be a level. Weight in a distant band can pull a mark far out, and the centre too.", "The U lowers the filled states of the shell that it acts on and raises the empty ones, so these figures depend on its size.", "The shares of the highest filled and the lowest empty state are means over any states that are degenerate with them. Those within 0.3 eV can differ, since a flatter band nearby can outweigh that state.", "These states are calculated without spin–orbit coupling, which would split Rb 4p.", "The remaining notes are on the crystal's structure and ground state.", "In our tests on five chlorides and bromides, the gap in r²SCAN with a U was up to 1.5 eV too narrow. We have tested no fluoride, whose gap may be several eV too narrow.", "r²SCAN+U can choose the wrong magnetic order, or give one to a crystal that really has none."], "caution": "Some of these results are doubtful; see the notes after them.", "structure": {"cell": {"a": 4.185, "c": 30.558}, "sites": [["Rb", "4e", 0, 0, 0.2969], ["Rb", "4e", 0, 0, 0.4317], ["V", "2a", 0, 0, 0], ["V", "4e", 0, 0, 0.1375], ["F", "4c", 0, 0.5, 0], ["F", "4e", 0, 0, 0.0686], ["F", "4e", 0, 0, 0.2054], ["F", "8g", 0, 0.5, 0.1371]], "relaxed_in": "r²SCAN+U (U = 1 eV on V)", "starting_structure": "a calculated one from the Alexandria database"}, "values": {"filled_shells": {"Rb 4p": {"electrons_per_atom": 6.0, "centre_eV": -11.44, "lower_mark_eV": -11.7, "upper_mark_eV": -11.0}, "V 3d": {"electrons_per_atom": 3.4, "centre_eV": -0.79, "lower_mark_eV": -6.4, "upper_mark_eV": 0.0}, "F 2p": {"electrons_per_atom": 5.7, "centre_eV": -5.84, "lower_mark_eV": -6.9, "upper_mark_eV": -5.0}}, "shares_within_0.3_eV_of_the_valence_band_top_percent": {"V 3d": 91, "F 2p": 8, "the rest": 1}, "shares_within_0.3_eV_of_the_conduction_band_bottom_percent": {"F 2p": 2, "V 3d": 1, "the rest": 97}, "shares_of_the_highest_filled_state_percent": {"V 3d": 91, "F 2p": 9}, "shares_of_the_lowest_empty_state_percent": {"F 2p": 1, "the rest": 99}}, "ground_state": {"method": "r²SCAN+U", "program": "our DFT code", "energy_above_hull_meV_per_atom": 0, "magnetic_order": "antiferromagnetic"}, "notes_on_the_results": {"notes": ["The highest energy at which Rb 4p holds most of the states is −11.05 eV, and the next band begins 3.20 eV above that.", "The rest of the states lies in shells that aren't named, such as most elements' outer s, or in no orbital, as between the atoms. At the conduction-band bottom it is so large that the named shells are a poor description. Most metals' empty p shells aren't projected on, so their neighbours' counts and shares take in part of that weight."]}, "run_times": {"this_property": ["Our DFT code, r²SCAN+U single point with density of states (34 atoms, 5×5×5 k-mesh, 10×10×10 k-mesh for the density of states, spin-polarised): 4.8 min on 16 vCPUs (Intel Xeon)."]}}